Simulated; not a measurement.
{"formula": "Ca2Cd2Sb3", "space_group": "C2/m", "property": "relaxed structure and formation energy", "method": {"name": "r²SCAN+rVV10", "program": "dft"}, "notes": ["A learned potential took the relaxation's first steps, and DFT finished it. No distortion of lower symmetry was looked for, except any that an order of spins or orbitals brings, so the crystal may be unstable against one.", "The values with spin–orbit coupling rest on a further run, with no atom moved. All the others leave it out.", "The hull is built from a list of measured and predicted phases of these elements, in the same method. Most of those were relaxed by a learned potential and then loosely by DFT, which in a few left the potential's cell as it was.", "A label such as Ca1 counts that element's sites, in the structure's order.", "The formation energy is relative to fcc Ca, hcp Cd and rhombohedral Sb.", "Our list of phases has no other structure of this formula, so none was compared.", "Without spin–orbit coupling, a narrow gap in r²SCAN+rVV10 of a compound of Sb, Te, Hg or Tl can be too wide as well as too narrow."], "caution": "Some of these results are doubtful; see the notes after them.", "structure": {"cell": {"a": 16.829, "b": 4.637, "c": 12.615, "beta": 125.92}, "sites": [["Ca", "4i", 0.1024, 0, 0.4493], ["Ca", "4i", 0.2351, 0, 0.8266], ["Cd", "4i", 0.0866, 0, 0.16], ["Cd", "4i", 0.4508, 0, 0.1866], ["Sb", "4i", 0.1329, 0, 0.9765], ["Sb", "4i", 0.3365, 0, 0.6735], ["Sb", "4i", 0.4066, 0, 0.376]], "relaxed_in": "r²SCAN+rVV10", "before_relaxation": {"source": "a calculated one from the Alexandria database", "space_group": "C2/m", "cell": {"a": 16.974, "b": 4.703, "c": 12.727, "beta": 126.15}, "sites": [["Ca", "4i", 0.0988, 0, 0.4457], ["Ca", "4i", 0.2356, 0, 0.8258], ["Cd", "4i", 0.0879, 0, 0.1619], ["Cd", "4i", 0.4495, 0, 0.187], ["Sb", "4i", 0.134, 0, 0.977], ["Sb", "4i", 0.335, 0, 0.67], ["Sb", "4i", 0.4045, 0, 0.3766]]}}, "values": {"formation_energy_eV_per_atom": -0.723, "energy_above_hull_meV_per_atom": 9, "cohesive_energy_eV_per_atom": 2.93, "band_gap_eV": 0.53, "gap_is_direct": false, "least_direct_gap_eV": 0.55, "density_g_per_cm3": 5.58, "volume_Å3_per_atom": 28.47, "magnetic_order": "none", "formation_energy_with_spin_orbit_eV_per_atom": -0.723, "band_gap_with_spin_orbit_eV": 0.43, "least_direct_gap_with_spin_orbit_eV": 0.43, "dimensions_of_bonding": 3, "is_polar": false, "nearest_neighbours_Å": {"Cd–Sb": 2.84, "Sb–Sb": 2.85, "Ca–Sb": 3.16}, "neighbours": {"Ca1": "7 Sb (5 at 3.23 to 3.27 and 2 at 3.68 Å) and 3 Cd (1 at 3.50 and 2 at 3.60 Å)", "Ca2": "6 Sb at 3.16 to 3.24 Å and 5 Cd (2 at 3.72, 1 at 3.80 and 2 at 3.82 Å)", "Cd1": "4 Sb (1 at 2.84, 2 at 2.88 and 1 at 3.03 Å), 3 Cd (1 at 3.31 and 2 at 3.41 Å) and 3 Ca (1 at 3.50 and 2 at 3.72 Å)", "Cd2": "4 Sb (2 at 2.86, 1 at 2.89 and 1 at 2.92 Å), 2 Cd at 3.41 Å and 5 Ca (2 at 3.60, 1 at 3.80 and 2 at 3.82 Å)", "Sb1": "4 Cd (1 at 2.84, 2 at 2.86 and 1 at 3.03 Å) and 3 Ca (2 at 3.16 and 1 at 3.22 Å)", "Sb2": "3 Cd (2 at 2.88 and 1 at 2.92 Å) and 4 Ca (1 at 3.23, 1 at 3.24 and 2 at 3.27 Å)", "Sb3": "1 Sb at 2.85 Å, 1 Cd at 2.89 Å and 6 Ca (2 at 3.23, 2 at 3.26 and 2 at 3.68 Å)"}, "shortest_distances_of_other_pairs_Å": {"Ca–Ca": 3.9}, "lowest_mixture_of_other_formulas": [{"formula": "Ca2CdSb2", "space_group": "Pnma", "share_of_atoms": 0.476, "formation_energy_eV_per_atom": -0.96, "structure_is_from": "the Materials Project"}, {"formula": "CaCd2Sb2", "space_group": "P-3m1", "share_of_atoms": 0.476, "formation_energy_eV_per_atom": -0.578, "structure_is_from": "the Materials Project"}, {"formula": "Sb", "share_of_atoms": 0.048}], "energy_above_that_mixture_meV_per_atom": 9}, "notes_on_the_results": {"notes": ["With a gap as narrow as this crystal's, r²SCAN+rVV10 can put the wrong valley lowest, as it does in Ge.", "The relaxed crystal is itself among the listed phases, one built by analogy with a form of Ba₂Cd₂Sb₃.", "No moments survive from a start with parallel spins.", "The band gap is indirect, from a point near k = (0.46, 0, 0.05) to a point near k = (0.24, 0, 0.18). At their nearest, the two edges' k-points lie 0.08 Å⁻¹ apart. The least direct gap lies at a point near k = (0.33, 0, 0.12). Here k is in the reciprocal axes of the conventional cell."], "on_the_method": {"known_error": "On compounds with a large volume per atom in our tests, it missed measured formation enthalpies by 0.06 eV per atom and volumes by 1.7% on average. Its competing phases and elements may have used any of our builds. Put on one zero, their energies agreed within 0.13 meV per atom in nine of ten, but about one magnetic run in fifty ended in another state."}}, "run_times": {"relaxation_and_ground_state": ["The learned potential PET-MAD, first guess at the structure, which DFT may not use (14 atoms): 12 s on 4 vCPUs (AMD EPYC).", "r²SCAN+rVV10 single point, 3 runs (14 atoms): from 11 s (108 k-points) to 17 s (160 k-points) on 16 vCPUs (Intel Xeon), summing to 40 s.", "r²SCAN+rVV10 single point (14 atoms, 36 k-points): 21 s on 4 vCPUs (Intel Xeon).", "r²SCAN+rVV10 relaxation (14 atoms, 54 k-points, 6 steps): 19 s on 16 vCPUs (Intel Xeon).", "r²SCAN+rVV10 single point with band energies, 4 runs (14 atoms, 81 k-points): from 11 s (bands at 10 k-points) to 37 s (bands at 115 k-points) on 16 vCPUs (Intel Xeon), summing to 83 s.", "r²SCAN+rVV10+SOC single point with band energies (14 atoms, 36 k-points, bands at 11 k-points): 25 s on 16 vCPUs (Intel Xeon).", "Together these used 47 vCPU-minutes."]}}